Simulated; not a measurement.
{"film": "amorphous InGaZnO₄ (cooled at 3 K/ps)", "defect": "one added H", "series": "Added H atoms in amorphous InGaZnO₄ (cooled at 3 K/ps), from site to site", "method": "Plane-wave PAW DFT in our DFT code, at the one k-point (¼, ¼, ¼) and at the film's own fixed lattice. r²SCAN found the structures, with the middle of a smooth cutoff at 330 eV in the searches and then at 540 eV. HSE06, DD-PBE0 and HISS are single points at those structures, at 510 eV. DD-PBE0 has 1/ε∞ = 0.275 of exact exchange, by the film's calculated ε∞, and HISS is a double range-separated hybrid. An even number of electrons was relaxed without spin, and then tested for a lower magnetic state in r²SCAN, but in the hybrids only at saddles with a narrow gap. \"HSE06, relaxed\" is no single point, but has each structure converged again in HSE06. At each charge DFT relaxed starting structures about the site, and for a full shell that stayed there a learned potential proposed more. The lowest form at the site was taken, which needn't be the lowest in the cell. Where hops were searched, it then settled, step by step, into any lower minimum that it reaches with its electrons kept, either over less than 0.2 eV or, if that minimum is no hop away, by a way no higher than its lowest hop. Values are for the settled form unless they say otherwise. H was searched throughout one sphere, of radius 3.5 Å about an O, so its forms lie at different places. At +1 it's a hydroxyl. At −1 it was searched as H⁻ on metal, and separately as a hydroxyl beside two electrons that metals trap within 4.2 Å of the H, and a level takes the lower of those in each method unless it says otherwise. That second search mostly began by drawing two metals together as the O between them made way. It had no learned potential, hops or settling, so how fast its form arises is unknown, and charge 0 wasn't started from it. A hop moves an O or H by over 1.5 Å to another site, or changes what an H is bonded to. It keeps any trapped electrons at every minimum and saddle on its way, and in r²SCAN has a barrier back of at least 0.15 eV. Its barrier is r²SCAN's highest saddle over the start, with no zero-point energy or correction for images. Where it has several, those within 0.1 eV of that one were tested too, and some lower ones, as where its prefactor is large. Its rate adds the waiting time over any of them that lengthens the wait by a quarter or more in some method. An untested one may still be the slowest. A rate is along that one way, and counts no time in any minimum but the start. A hop's end may fall further. A single hop may be undone, so these aren't the activation energies of diffusion. Climbing-image nudged elastic bands (NEBs) ran towards the likeliest neighbouring minima. A saddle was sought at each hump, and any that converged was relaxed down both sides, until saddles, or NEBs with no hump, joined the two ends, or a few rounds had run. The lowest hops found are given, with each sort of end in turn. Rates are from harmonic transition-state theory with quantum modes and no thermal expansion, times Skodje and Truhlar's tunnelling factor for a parabolic barrier. A prefactor is one saddle's rate divided by exp(−barrier/kT), so it includes the zero-point energy, which the barrier leaves out. Every method's rate has r²SCAN's prefactor, in which any other mode within 15 cm⁻¹ of zero counts as 15. The modes are the whole cell's, at the lower cutoff. Structures and charges are r²SCAN's. In, Ga and Zn count as bonded to O within 2.65, 2.35 and 2.5 Å, and to H within 2.45, 2.2 and 2.25. A bond to O is broken or made if it passes that by 0.15 Å on both sides. Coordinates are in Å from the O, the vacant site, the H or the middle of two H.", "film's_making": "The film is modelled by 8 cubic, periodic and stoichiometric cells of 168 atoms, with no surface and no hydrogen of their own. A learned potential cooled each from a melt, at 3 K/ps from 1,900 to 700 K, at no pressure. r²SCAN relaxed the cells to zero pressure, though a cube keeps a shear stress of about 1 GPa, and aged them: it put a vacancy (neutral, and +2) or a proton at each O, or a hydride beside each metal atom, relaxed, undid that and relaxed again, and kept any form that was over 0.04 eV lower with no O–O or metal–metal bond. A wider search can still find lower ones. A sputtered or ALD film isn't made so, and its structure may differ.", "known_errors": "At 34 sites r²SCAN's search was repeated with twice the effort and another seed. Of their 50 lowest barriers, 37 stayed within 0.05 eV. The rest moved by a median of 24%, and three several-fold, mostly as the defect began in another form. At the full cutoff and with opposite finite differences, 12 hops' r²SCAN prefactors moved by 0.08 of a decade (root mean square; 20%), but the harmonic approximation itself wasn't tested. Converged again in cells eight times as large, in r²SCAN at the lower cutoff, 61 barriers moved by 0.10 eV (root mean square; 12% of their mean), and most where the defect rearranges the film widely. Nine more had saddles whose filled level lay over r²SCAN's conduction edge or within 0.3 eV of it, and at least four of those ionised. Even with their electrons kept at the defect, the nine fell by 25% on average (17% in HSE06 at those structures), and two by over 75%. At the same structures, 31 r²SCAN barriers differed in VASP by 0.05 eV (root mean square; 6%). Against the RPA at the same structures, 36 barriers of defects with H were on average 12% lower in r²SCAN, and 7 to 8% in HSE06 and DD-PBE0, while HISS's scattered by 12%. For 24 of bare vacancies, the root mean square difference was 5% in HSE06 and DD-PBE0, 10% in r²SCAN and 14% in HISS. ", "lab_check": "We found no measurement of single hops in a film, or of H⁻'s, so only H⁺'s long-range diffusion was tested. For H⁺ in crystalline In₂O₃, HSE06's diffusivity at 450 °C was 6 times the measured one, within our bar of 30 times, but its activation energy was 44% (0.21 eV) too high, which misses our bar of 25%. In amorphous InGaZnO₄, HSE06's diffusivity (a geometric mean of eight cells) was off from four measured ones by a factor of 12 (from the logarithms' root mean square), within the bar of 30, being about 12 times too low at 100 °C and 19 times too high at 400. Its activation energy was 54% (0.44 eV) over the slope through those four, which misses the bar of 25%, and the other methods' were 46 to 68% over. The search was widened after the first comparison, in which HSE06 had a factor of 14 and 61%. The four are from one study, by way of a later paper's figure, of films rich in H whose ratio we took to be 1:1:1, and don't lie on one line: deuterium's slope up to 200 °C is 0.89 eV, and H's from 300 °C is 1.29. In crystalline ZnO, where we set no bar as measured slopes disagree, HSE06's diffusivity at 300 °C was about 85 times two measured ones, which traps may lower. Models of films' anneals and transistors' drift that were built on like calculations have missed their tests against measurements.", "cell": {"atoms": "In24 Ga24 Zn24 O96", "side_Å": 12.8, "film's_density_g/cm³": 5.88}, "site": "cell 8, site 156, an O that was chosen at random, apart from its cell's others", "charges": [{"charge": "+1", "start": {"hydrogen_is": "a hydroxyl", "hydrogen": [{"nearest_O_Å": 0.969, "next_O_Å": 2.21, "between_those_O_Å": 3.02, "nearest_O's_metals": "Zn at 2.02 Å (4 O), In at 2.15 Å (6 O), In at 2.46 Å (6 O)", "Bader_charge_e": 0.57}]}, "search": "16 relaxations at neighbouring places, 20 NEBs and 24 saddles", "hops": [{"hop": "the proton moves to another O", "saddles_on_the_way": 2, "H_moves_Å": [2.7], "film's_change": {"furthest_move": "Ga by 0.25 Å"}, "saddle": {"its_unstable_mode_moves_most": "H", "hydrogen": [{"nearest_O_Å": 1.197, "next_O_Å": 1.29, "between_those_O_Å": 2.48, "nearest_O's_metals": "In at 2.16 Å (6 O), In at 2.22 Å (6 O), In at 2.44 Å (6 O)", "Bader_charge_e": 0.59}], "atoms_within_3.5_Å_of_the_moving_H_xyz": "H 0.00 0.00 0.00; O -0.30 0.89 -0.74; O 0.38 -0.85 0.90; Zn 1.18 0.72 1.80; In 0.73 -0.34 -2.27; In -1.98 1.35 0.53; O -2.48 -0.81 0.58; O -0.53 1.68 2.09; O 2.51 0.43 -1.36; O -1.13 -1.22 -2.46; Ga -2.45 -1.38 -1.20; O 1.75 -2.11 -1.47; In 1.32 -2.74 0.69; In -1.37 -1.59 2.36; O 1.90 2.41 1.09; Ga 2.56 2.09 -0.57", "imaginary_wavenumber_cm⁻¹": 1002}, "end": {"hydrogen_is": "a hydroxyl", "hydrogen": [{"nearest_O_Å": 0.97, "next_O_Å": 2.23, "between_those_O_Å": 3.11, "nearest_O's_metals": "In at 2.20 Å (6 O), In at 2.22 Å (6 O), In at 2.36 Å (6 O)", "Bader_charge_e": 0.57}]}, "end_over_the_start_eV": {"r²SCAN": 0.09, "HSE06": 0.09, "DD-PBE0": 0.09, "HISS": 0.1, "HSE06, relaxed": 0.09}, "barrier_eV": {"r²SCAN": 0.52, "HSE06": 0.58, "DD-PBE0": 0.6, "HISS": 0.69, "HSE06, relaxed": 0.58}, "barrier's_range_across_methods": {"eV": 0.16, "percent_of_their_mean": 28}, "zero-point_change_eV": -0.14, "other_saddles_that_slow_it": [{"over_r²SCAN's_highest_eV": {"r²SCAN": -0.04, "HSE06": -0.07, "DD-PBE0": -0.09, "HISS": -0.16}, "imaginary_wavenumber_cm⁻¹": 411, "zero-point_change_eV": -0.04, "prefactor_THz": {"100 °C": 30.0, "250 °C": 25.0, "400 °C": 23.0}}], "rates": {"100 °C": {"prefactor_THz": 420.0, "log10_of_the_rate_per_second": {"r²SCAN": 6.8, "HSE06": 6.5, "DD-PBE0": 6.3, "HISS": 5.3, "HSE06, relaxed": 6.5}, "range_in_decades": 1.5, "H's_rate_over_D's": 1.9}, "250 °C": {"prefactor_THz": 140.0, "log10_of_the_rate_per_second": {"r²SCAN": 8.6, "HSE06": 8.3, "DD-PBE0": 8.1, "HISS": 7.4, "HSE06, relaxed": 8.3}, "range_in_decades": 1.1, "H's_rate_over_D's": 1.8}, "400 °C": {"prefactor_THz": 77.0, "log10_of_the_rate_per_second": {"r²SCAN": 9.5, "HSE06": 9.3, "DD-PBE0": 9.2, "HISS": 8.6, "HSE06, relaxed": 9.3}, "range_in_decades": 0.9, "H's_rate_over_D's": 1.7}}, "notes": ["Its rates, and H's over D's (in r²SCAN), count the other saddle given too, while the barrier and the prefactor beside them are those of r²SCAN's highest alone. A height over it is from single points at both saddles, as the search left them, with spin tested only at a narrow gap. Relaxed HSE06 takes HSE06's."]}, {"hop": "the proton moves to another O", "saddles_on_the_way": 2, "at_the_highest": "H turns on its O", "H_moves_Å": [3.19], "film's_change": {"furthest_move": "Zn by 0.95 Å", "move_over_0.5_Å": "1 Zn", "bonds_broken": "1 Zn–O", "bonds_made": "1 Zn–O"}, "saddle": {"its_unstable_mode_moves_most": "H", "hydrogen": [{"nearest_O_Å": 0.97, "next_O_Å": 2.3, "between_those_O_Å": 2.81, "nearest_O's_metals": "Zn at 2.02 Å (5 O), In at 2.13 Å (6 O)", "Bader_charge_e": 0.52}], "atoms_within_3.5_Å_of_the_moving_H_xyz": "H 0.00 0.00 0.00; O -0.96 -0.14 -0.06; Zn -0.90 1.51 1.11; O 0.67 0.52 2.14; In -0.64 -2.25 -0.09; Ga 1.46 -0.57 -1.78; O 0.56 1.10 -2.22; O 1.60 -1.95 -0.43; O -0.23 -1.47 -2.33; O 2.86 0.36 -0.89; O -0.18 -2.24 2.04; O -0.11 3.09 0.26; Ga 0.51 2.75 -1.41; Ga -0.42 -0.70 3.04; In -1.32 0.40 -2.86; In 3.24 -1.02 0.64; O -2.09 0.11 2.78", "imaginary_wavenumber_cm⁻¹": 246}, "end": {"hydrogen_is": "a hydroxyl", "hydrogen": [{"nearest_O_Å": 0.972, "next_O_Å": 2.25, "between_those_O_Å": 3.02, "nearest_O's_metals": "Ga at 1.93 Å (4 O), Ga at 1.96 Å (4 O)", "Bader_charge_e": 0.58}]}, "end_over_the_start_eV": {"r²SCAN": 0.43, "HSE06": 0.44, "DD-PBE0": 0.44, "HISS": 0.42, "HSE06, relaxed": 0.44}, "barrier_eV": {"r²SCAN": 0.73, "HSE06": 0.71, "DD-PBE0": 0.71, "HISS": 0.74, "HSE06, relaxed": 0.71}, "barrier's_range_across_methods": {"eV": 0.03, "percent_of_their_mean": 4}, "zero-point_change_eV": -0.01, "other_saddles_that_slow_it": [{"over_r²SCAN's_highest_eV": {"r²SCAN": -0.1, "HSE06": -0.09, "DD-PBE0": -0.08, "HISS": -0.1}, "imaginary_wavenumber_cm⁻¹": 126, "zero-point_change_eV": -0.04, "prefactor_THz": {"100 °C": 21.0, "250 °C": 14.0, "400 °C": 11.0}}], "rates": {"100 °C": {"prefactor_THz": 16.0, "log10_of_the_rate_per_second": {"r²SCAN": 3.4, "HSE06": 3.6, "DD-PBE0": 3.6, "HISS": 3.3, "HSE06, relaxed": 3.6}, "range_in_decades": 0.3, "H's_rate_over_D's": 1.2}, "250 °C": {"prefactor_THz": 17.0, "log10_of_the_rate_per_second": {"r²SCAN": 6.2, "HSE06": 6.3, "DD-PBE0": 6.3, "HISS": 6.1, "HSE06, relaxed": 6.3}, "range_in_decades": 0.2, "H's_rate_over_D's": 1.2}, "400 °C": {"prefactor_THz": 17.0, "log10_of_the_rate_per_second": {"r²SCAN": 7.7, "HSE06": 7.8, "DD-PBE0": 7.7, "HISS": 7.6, "HSE06, relaxed": 7.8}, "range_in_decades": 0.2, "H's_rate_over_D's": 1.2}}, "notes": ["Its rates, and H's over D's (in r²SCAN), count the other saddle given too, while the barrier and the prefactor beside them are those of r²SCAN's highest alone. A height over it is from single points at both saddles, as the search left them, with spin tested only at a narrow gap. Relaxed HSE06 takes HSE06's."]}, {"hop": "the proton moves to another O", "saddles_on_the_way": 2, "at_the_highest": "H turns on its O", "H_moves_Å": [2.77], "film's_change": {"furthest_move": "Zn by 0.48 Å", "bonds_broken": "1 Ga–O and 1 Zn–O"}, "saddle": {"its_unstable_mode_moves_most": "H", "hydrogen": [{"nearest_O_Å": 0.977, "next_O_Å": 2.02, "between_those_O_Å": 2.82, "nearest_O's_metals": "Ga at 2.05 Å (5 O), In at 2.32 Å (6 O), Ga at 2.33 Å (6 O)", "Bader_charge_e": 0.57}], "atoms_within_3.5_Å_of_the_moving_H_xyz": "H 0.00 0.00 0.00; O 0.76 -0.10 -0.61; O -0.33 0.69 1.86; In 0.62 -1.15 1.89; In -0.17 1.82 -1.49; O -1.91 0.70 -1.62; Ga 2.53 0.74 -0.01; O 1.65 2.36 -0.54; O 2.71 -0.69 1.24; O 0.75 -2.88 0.73; O -1.61 -1.71 2.01; Ga -0.11 -2.98 -0.90; Ga 1.76 -1.05 -2.49; Ga -3.24 0.46 -0.40; O 0.20 -2.09 -2.55; O -1.16 3.24 -0.20; Zn 0.33 2.41 2.47; O 1.16 0.73 -3.18", "imaginary_wavenumber_cm⁻¹": 230}, "end": {"hydrogen_is": "a hydroxyl", "hydrogen": [{"nearest_O_Å": 0.979, "next_O_Å": 2.02, "between_those_O_Å": 2.79, "nearest_O's_metals": "Ga at 2.18 Å (6 O), In at 2.38 Å (6 O), In at 2.41 Å (6 O)", "Bader_charge_e": 0.59}]}, "end_over_the_start_eV": {"r²SCAN": 0.47, "HSE06": 0.44, "DD-PBE0": 0.44, "HISS": 0.38, "HSE06, relaxed": 0.44}, "barrier_eV": {"r²SCAN": 0.82, "HSE06": 0.8, "DD-PBE0": 0.8, "HISS": 0.78, "HSE06, relaxed": 0.8}, "barrier's_range_across_methods": {"eV": 0.04, "percent_of_their_mean": 5}, "zero-point_change_eV": -0.02, "other_saddles_that_slow_it": [{"over_r²SCAN's_highest_eV": {"r²SCAN": -0.02, "HSE06": -0.01, "DD-PBE0": 0.0, "HISS": 0.06}, "imaginary_wavenumber_cm⁻¹": 745, "zero-point_change_eV": -0.12, "prefactor_THz": {"100 °C": 840.0, "250 °C": 330.0, "400 °C": 200.0}}], "rates": {"100 °C": {"prefactor_THz": 37.0, "log10_of_the_rate_per_second": {"r²SCAN": 2.5, "HSE06": 2.7, "DD-PBE0": 2.7, "HISS": 2.9, "HSE06, relaxed": 2.8}, "range_in_decades": 0.4, "H's_rate_over_D's": 1.3}, "250 °C": {"prefactor_THz": 36.0, "log10_of_the_rate_per_second": {"r²SCAN": 5.7, "HSE06": 5.8, "DD-PBE0": 5.8, "HISS": 5.9, "HSE06, relaxed": 5.8}, "range_in_decades": 0.2, "H's_rate_over_D's": 1.3}, "400 °C": {"prefactor_THz": 36.0, "log10_of_the_rate_per_second": {"r²SCAN": 7.4, "HSE06": 7.5, "DD-PBE0": 7.5, "HISS": 7.5, "HSE06, relaxed": 7.5}, "range_in_decades": 0.1, "H's_rate_over_D's": 1.3}}, "notes": ["Its rates, and H's over D's (in r²SCAN), count the other saddle given too, while the barrier and the prefactor beside them are those of r²SCAN's highest alone. A height over it is from single points at both saddles, as the search left them, with spin tested only at a narrow gap. Relaxed HSE06 takes HSE06's."]}]}, {"charge": "−1", "start": {"hydrogen_is": "H on metal", "hydrogen": [{"nearest_O_Å": 2.404, "its_metals": "Ga at 1.72 Å (5 O), Zn at 1.78 Å (4 O)", "Bader_charge_e": -0.49}]}, "search": "22 relaxations at neighbouring places, 14 NEBs and 23 saddles", "ionising": "It can give electrons to the conduction band, as it becomes a hydroxyl. In r²SCAN the lowest such way found has its top 1.32 eV over the start. That is only an upper bound, and has no rate, since the band lies well over its true edge at this k-point.", "hops": [{"hop": "H moves among the metals", "saddles_on_the_way": 1, "at_the_highest": "a rearrangement on the way", "H_moves_Å": [1.63], "film's_change": {"furthest_move": "O by 1.26 Å", "move_over_0.5_Å": "2 O, 1 Zn and 1 In", "bonds_broken": "3 In–O, 1 Ga–O and 2 Zn–O", "bonds_made": "1 In–O and 1 Zn–O"}, "saddle": {"its_unstable_mode_moves_most": "In", "hydrogen": [{"nearest_O_Å": 2.429, "its_metals": "Zn at 1.56 Å (3 O)", "Bader_charge_e": -0.4}], "atoms_within_3.5_Å_of_the_moving_H_xyz": "H 0.00 0.00 0.00; Zn -1.52 0.31 0.20; O 0.86 -0.88 2.09; Ga 0.72 0.97 2.31; Ga -0.13 1.85 -1.89; O -0.86 2.49 -0.34; O -0.07 0.19 -2.70; O -2.32 -1.36 -0.60; O 2.33 -0.56 -1.38; Ga 0.89 -1.42 -2.23; O 1.80 1.89 1.13; In 2.51 -1.81 0.32; O 1.03 -2.83 -0.91; Ga -0.73 -1.73 2.59; In -1.18 -3.09 -0.60; In 3.09 1.30 -0.41; O -0.90 1.80 2.72; O -2.34 -0.88 2.30; O 1.65 2.45 -1.69; O -3.11 1.25 0.72; Zn 0.75 3.33 0.46", "imaginary_wavenumber_cm⁻¹": 59}, "end": {"hydrogen_is": "H on metal", "hydrogen": [{"nearest_O_Å": 2.306, "its_metals": "Zn at 1.59 Å (3 O), Ga at 1.93 Å (4 O)", "Bader_charge_e": -0.44}]}, "end_over_the_start_eV": {"r²SCAN": 0.23, "HSE06": 0.14, "DD-PBE0": 0.11, "HISS": 0.0, "HSE06, relaxed": 0.13}, "barrier_eV": {"r²SCAN": 0.49, "HSE06": 0.46, "DD-PBE0": 0.45, "HISS": 0.38, "HSE06, relaxed": 0.46}, "barrier's_range_across_methods": {"eV": 0.11, "percent_of_their_mean": 25}, "zero-point_change_eV": -0.01, "rates": {"100 °C": {"prefactor_THz": 97.0, "log10_of_the_rate_per_second": {"r²SCAN": 7.3, "HSE06": 7.7, "DD-PBE0": 7.9, "HISS": 8.8, "HSE06, relaxed": 7.7}, "range_in_decades": 1.5, "H's_rate_over_D's": 1.0}, "250 °C": {"prefactor_THz": 110.0, "log10_of_the_rate_per_second": {"r²SCAN": 9.3, "HSE06": 9.6, "DD-PBE0": 9.7, "HISS": 10.4, "HSE06, relaxed": 9.6}, "range_in_decades": 1.1, "H's_rate_over_D's": 1.0}, "400 °C": {"prefactor_THz": 110.0, "log10_of_the_rate_per_second": {"r²SCAN": 10.3, "HSE06": 10.6, "DD-PBE0": 10.7, "HISS": 11.2, "HSE06, relaxed": 10.6}, "range_in_decades": 0.8, "H's_rate_over_D's": 1.0}}}]}], "note_on_the_runs": "A run of rough relaxations has up to four, with the time of all and the steps of the longest.", "run_times": ["rough r²SCAN relaxations of a search, in our DFT code, 10 runs (169 atoms): 99 to 451 s each on 8 vCPUs (AMD EPYC).", "rough r²SCAN bands, with their saddles and descents, in our DFT code, 34 runs (169 atoms): 133 to 2,471 s each on 8 vCPUs (AMD EPYC, Intel Xeon).", "r²SCAN saddle search and single point, in our DFT code, 5 runs (169 atoms): 257 to 503 s each on 8 vCPUs (AMD EPYC).", "single points in HSE06, DD-PBE0, HISS, with the search for lower states, in our DFT code, 8 runs (169 atoms): 38 to 57 s each on one H200.", "HSE06 saddle search and single point, in our DFT code, 4 runs (169 atoms): 27 to 33 s each on one H200.", "r²SCAN relaxation and single point, in our DFT code, 4 runs (169 atoms): 207 to 282 s each on 8 vCPUs (AMD EPYC).", "HSE06 relaxation and single point, in our DFT code, 4 runs (169 atoms): 23 to 31 s each on one H200.", "the whole cell's rough r²SCAN force constants, by finite differences, in our DFT code, 6 runs (169 atoms): 160 to 225 s each on one H200.", "the whole cell's rough r²SCAN force constants, by finite differences, in our DFT code, 3 runs (169 atoms): 220 to 240 s each on one H100.", "single points in r²SCAN, HSE06, DD-PBE0, HISS, with the search for lower states, in our DFT code, 6 runs (169 atoms): 40 to 54 s each on one H100."]}